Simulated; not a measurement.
{"formula": "MgZnTe2", "space_group": "Pmc2_1", "property": "dielectric response", "method": {"name": "r²SCAN perturbation theory for the field, and r²SCAN+rVV10 finite displacements for the vibrations, at 0 K", "program": "dft", "known_error": "In our tests against measurements, in r²SCAN, electronic permittivities of main-group and closed-shell compounds were typically 4% too high (65 crystals), and static ones under 20 were 4% off (85, mostly measured at room temperature)."}, "notes": ["The indices and the reflectance, at normal incidence, hold well below the gap and above the vibrations, and the polarisability is by Clausius and Mossotti's relation. A single permittivity is a mean over directions, and the single index and the reflectance follow from the mean electronic permittivity. The principal indices are listed lowest first, and the birefringence is their spread.", "Tensors have x along a and y in the plane of a and b, and a Born tensor is that of the atom at its site's listed position, with a row for each direction of the field. An element's sites are numbered in the structure's order.", "The listed frequencies are harmonic, at Γ and transverse, with each degenerate set given once. Stability away from Γ wasn't calculated.", "The static permittivity is for a cell that keeps its shape, so it leaves out any part from a piezoelectric strain.", "The values leave out spin–orbit coupling.", "The remaining notes are on the crystal's structure and ground state.", "The gap in r²SCAN+rVV10 is typically 20 to 30% too narrow, by our tests.", "With spin–orbit coupling a gap in r²SCAN+rVV10 is usually too narrow, so it needn't be nearer the real one than the gap without."], "structure": {"cell": {"a": 4.402, "b": 7.691, "c": 7.265}, "sites": [["Mg", "2a", 0, 0.1698, 0], ["Zn", "2b", 0.5, 0.3372, 0.4986], ["Te", "2a", 0, 0.1757, 0.3836], ["Te", "2b", 0.5, 0.3449, 0.8629]], "relaxed_in": "r²SCAN+rVV10", "starting_structure": "a calculated one from the Alexandria database"}, "values": {"static_permittivity": 8.64, "electronic_permittivity": 6.17, "ionic_permittivity": 2.47, "refractive_index": 2.48, "principal_refractive_indices": [2.46, 2.494, 2.497], "birefringence": 0.038, "reflectance_below_the_gap": 0.181, "electronic_polarisability_Å3_per_formula_unit": 18.6, "static_permittivity_tensor": [[8.7, 0, 0], [0, 8.37, 0], [0, 0, 8.85]], "electronic_permittivity_tensor": [[6.22, 0, 0], [0, 6.05, 0], [0, 0, 6.24]], "born_charges_e": [{"site": "Mg", "mean": 1.93, "tensor": [[1.71, 0, 0], [0, 2.08, 0.05], [0, -0.19, 1.99]]}, {"site": "Zn", "mean": 2.0, "tensor": [[2.15, 0, 0], [0, 1.78, 0.05], [0, -0.18, 2.06]]}, {"site": "Te1", "mean": -2.02, "tensor": [[-2.18, 0, 0], [0, -1.92, -0.09], [0, -0.01, -1.95]]}, {"site": "Te2", "mean": -1.91, "tensor": [[-1.68, 0, 0], [0, -1.94, -0.09], [0, 0, -2.1]]}], "infrared_active_frequencies_cm-1": [40, 53, 63, 74, 113, 128, 130, 162, 167, 172, 176, 179, 242, 250, 259, 262, 265], "permittivity_that_each_adds": [0.0, 0.02, 0.0, 0.03, 0.0, 0.0, 0.0, 0.48, 0.08, 0.14, 0.33, 0.27, 0.24, 0.34, 0.14, 0.18, 0.23], "other_optical_frequencies_cm-1": [38, 41, 162, 250], "highest_polar_longitudinal_frequency_cm-1": 289}, "ground_state": {"method": "r²SCAN+rVV10", "program": "dft", "energy_above_hull_meV_per_atom": 21, "magnetic_order": "none"}, "notes_on_the_results": {"notes": ["Of the 2.47 that the ions add to the mean permittivity, 0.48 comes from the vibration at 162 cm⁻¹ (kinetic energy 60% Zn and 40% Te), 0.34 from that at 250 cm⁻¹ (83% Mg and 17% Te) and 0.33 from that at 176 cm⁻¹ (56% Zn and 44% Te). The polar vibrations' mean frequency, weighted by what each adds and taken over inverse squares, is 197 cm⁻¹. That leaves out those under 162 cm⁻¹, which together add only 0.05.", "The lowest optical vibration's kinetic energy is 63% Te and 37% Zn, and the highest one's 90% Mg."]}, "run_times": {"this_property": ["r²SCAN+rVV10 finite-difference Γ-point phonons with their ground state (8 atoms, 60 k-points): 54 s on 16 vCPUs (Intel Xeon).", "r²SCAN DFPT permittivity and Born charges with their ground state (8 atoms, 60 k-points, 360-point k-mesh for the density and further k-points of its own for the field's response): 37 s on 16 vCPUs (AMD EPYC).", "Together these used 24 vCPU-minutes."]}}